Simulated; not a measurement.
{"property": "core-level binding energies and their shifts (XPS)", "surface": "bare RuAl(110)", "species": "PCl3 (phosphorus trichloride), adsorbed whole. Its P is bonded to 1 Ru of the surface; 1 of its Cl is bonded to 1 Ru of the surface.", "structure_from": "r²SCAN+rVV10 in our DFT code relaxed it, after a search with a learned potential. It's the lowest structure found in which the adsorbate stays whole, but the search also met a lower product of a reaction. In that functional it lies at -2.70 eV from the clean slab and the free adsorbate.", "series": ["Core levels after adsorption of the compounds MCl3 on bare RuAl(110), changing the central atom M", "Core levels after adsorption of PCl3 on bare silicides and aluminides, changing the compound"], "slab": "The slab was cut from the bulk crystal, with 4 atomic layers. The lowest 2 are held at the bulk's places. Here its cell has 32 Ru, 32 Al, P and 3 Cl in all, on 1.00 nm², which makes 1.00 of the added species per nm².", "definition": "A binding energy is the energy that takes one electron out of that atom's core shell, with the other electrons relaxed and the nuclei held, as in the main line of an X-ray photoelectron spectrum (XPS). It counts from the Fermi level. For a shift from a gas, the clean face's work function is added. A shift is this line less the other, so that a positive one is a higher binding energy. Its initial-state part is the change in the depth of the shell's Kohn–Sham level without a hole, and its final-state part is the rest, which is negative where the hole is better screened. Satellites, multiplets and vibrations are left out.", "method": "Plane-wave PAW DFT in VASP 6.6.1, in r²SCAN, RPBE and PBEsol, all on that one structure, with a cutoff of 450 eV, real-space projectors, Gaussian smearing of 0.15 eV, a Γ-centred 3×3 mesh, and the Coulomb kernel cut off across the vacuum. The PAW files are Ru, Al_GW, P_GW and Cl_GW. Each energy is the difference of two self-consistent total energies, with and without the hole (ΔSCF). The hole is spherical and has no spin, and the rest of the core is frozen. The runs have no spin. The electron goes to the Fermi level. Our own classical correction, for a charge and its mirror image with the calculated dipole, takes out the repulsion of the hole's periodic images. Charges are Bader's, from critic2, and count the hole's own. They're only a rough guide to a shift, since a hole makes its atom's basin swell, and the border between two atoms of one element moves easily. So a species' gain of Bader electrons overstates what the hole draws from the slab, most of all where its atom is bonded to the surface. A bond here is a distance within about 0.4 Å of the sum of two covalent radii.", "scale": "The calculation gives only differences, so each functional is made to match one measured line of each element, which no shift depends on: P 2p3/2 at 137.04 eV in PH3 gas (our estimate from the 136.87 eV of Perry et al., 1974, on a later calibration); Cl 2p3/2 at 207.39 eV in HCl gas (as given by Beach, 1985); Ru 3d5/2 at 280 eV from the Fermi level in ruthenium (as given by the X-Ray Data Booklet); Al 2p3/2 at 72.7 eV from the Fermi level in aluminium (as given by Preobrajenski et al., 2021).", "known_errors": "Our lab check was on faces of metals, clean and with atoms or small molecules. r²SCAN missed 19 measured shifts of the substrate's own top atoms by 0.07 eV on average, or 20% of their mean size (RPBE by 0.06 eV and PBEsol by 0.06 eV), and by 0.1 at most, and had the right sign in 15 of the 15 of 0.2 eV or more. It missed 34 binding energies by 0.20 eV on average, or 0.05% (RPBE by 0.26 eV and PBEsol by 0.27 eV), and by 0.7 at most. In a change of those from one species or surface to another it missed by 0.29 eV, or 23% of the changes' mean size. That met our own marks. It had no case like this one, with such a species on this sort of substrate, so these values' errors may be larger. The scale of Ru and Al is set in a metallic crystal, and carries over to other materials less well. On such scales r²SCAN's binding energies of gases were off from measurements by -0.1 to +0.1 eV for Sn, -1.2 to -0.3 eV for Ti, -1.1 to -0.3 eV for Cr, +0.3 to +0.4 eV for Fe and +0.2 to +0.9 eV for Co (at most 0.3%), and no other element was tested. A distance between such a line and another element's has that error too, and shifts between like compounds should be surer. On the molecules by which we chose the PAW files, r²SCAN's shifts differed on average from those of all-electron PySCF, whose whole core relaxes, by 0.25 eV for P (7%; 6 molecules; 0.10 eV in the final-state part alone), 0.09 eV for Cl (3%; 7 molecules; 0.03 eV in the final-state part alone), 0.34 eV for Ru (5%; 3 molecules; 0.07 eV in the final-state part alone) and 0.15 eV for Al (6%; 6 molecules; 0.09 eV in the final-state part alone). In tests on Al, Cu or Ru, a line moved by 0.02 eV on average and 0.07 at most with the holes twice as far apart, at the same coverage (6 holes, in PBEsol); by 0.01 eV on average and 0.02 at most with a finer k-mesh (6 holes, in PBEsol); by 0.04 eV on average and 0.14 at most with a cutoff of 600 eV and exact projectors (6 holes, in r²SCAN). At the top of a tall species the holes' distance moved one by 0.11 eV. No thicker slab of a metal was tested. No shift of a surface species from a free molecule was checked against measurements, and such a one also has the error of the face's vacuum level. The lines are for this coverage, and include the field of the species in the other cells. In three PBEsol tests outside metals, a quarter of the coverage moved a line by 0.14 to 0.37 eV, or 14 to 27% of the species' change to the vacuum level. A line also depends on its structure: bonds 0.02 Å shorter moved one molecule's Hf 4f by 0.22 eV.", "substrate": {"about": "Its own lines are of a hole in a supercell of 128 atoms of the bulk crystal, at the slab's calculated lattice. The scales' crystals have lattices of their own, so even a pure metal's line can differ a little from the one that sets its scale.", "binding_energy_eV": {"Ru 3d5/2": {"r²SCAN": 278.67, "RPBE": 278.71, "PBEsol": 278.68}, "Al 2p3/2": {"r²SCAN": 71.62, "RPBE": 71.71, "PBEsol": 71.67}}, "clean_face's_work_function_eV": {"r²SCAN": 4.75, "RPBE": 4.58, "PBEsol": 4.8}, "work_function_with_the_species_in_r²SCAN_eV": 4.93}, "lines": [{"line": "P 2p3/2", "atom": "P1", "which_is": "P in PCl3, bonded to 3 Cl, and to Ru of the surface", "atoms_like_it_with_itself": 1, "bond_lengths_ang": {"Cl": [2.07, 2.07, 2.25], "surface Ru": [2.14]}, "height_over_the_clean_face's_outermost_heavy_atom_ang": 2.2, "binding_energy_eV": {"r²SCAN": 131.55, "RPBE": 131.46, "PBEsol": 131.5}, "shifts": [{"from": "free PCl3's P bonded to 3 Cl", "eV": {"r²SCAN": -3.56, "RPBE": -3.59, "PBEsol": -3.44}, "initial-state_part_in_r²SCAN_eV": 0.05, "final-state_part_in_r²SCAN_eV": -3.61}], "in_r²SCAN": {"bader_charge_without_and_with_the_hole_e": [1.27, 0.48], "species'_gain_of_bader_electrons_with_the_hole": 1.14, "correction_for_the_hole's_images_already_included_eV": 0.0}}, {"line": "Cl 2p3/2", "atom": "Cl2", "which_is": "Cl in PCl3, bonded to P, and to Ru of the surface", "atoms_like_it_with_itself": 1, "bond_lengths_ang": {"P": [2.25], "surface Ru": [2.46]}, "height_over_the_clean_face's_outermost_heavy_atom_ang": 2.5, "binding_energy_eV": {"r²SCAN": 198.79, "RPBE": 198.81, "PBEsol": 198.87}, "shifts": [{"from": "free PCl3's Cl bonded to P", "eV": {"r²SCAN": -2.86, "RPBE": -2.9, "PBEsol": -2.72}, "initial-state_part_in_r²SCAN_eV": 0.1, "final-state_part_in_r²SCAN_eV": -2.96}], "in_r²SCAN": {"bader_charge_without_and_with_the_hole_e": [-0.46, 0.0], "species'_gain_of_bader_electrons_with_the_hole": 0.71, "correction_for_the_hole's_images_already_included_eV": -0.01}}, {"line": "Cl 2p3/2", "atom": "Cl3", "which_is": "Cl in PCl3, bonded to P", "atoms_like_it_with_itself": 2, "bond_lengths_ang": {"P": [2.07]}, "height_over_the_clean_face's_outermost_heavy_atom_ang": 3.5, "binding_energy_eV": {"r²SCAN": 198.92, "RPBE": 198.89, "PBEsol": 198.91}, "shifts": [{"from": "free PCl3's Cl bonded to P", "eV": {"r²SCAN": -2.73, "RPBE": -2.82, "PBEsol": -2.68}, "initial-state_part_in_r²SCAN_eV": -0.17, "final-state_part_in_r²SCAN_eV": -2.56}], "in_r²SCAN": {"bader_charge_without_and_with_the_hole_e": [-0.54, 0.03], "species'_gain_of_bader_electrons_with_the_hole": 0.73, "correction_for_the_hole's_images_already_included_eV": -0.04}}, {"line": "Ru 3d5/2", "atom": "Ru4", "which_is": "surface Ru bonded to 6 Al and 4 Ru, and to P of the species", "atoms_like_it_with_itself": 1, "bond_lengths_ang": {"Al": [2.58, 2.58, 2.59, 2.59, 2.65, 2.68], "Ru": [2.97, 2.99, 3.05, 3.05], "species P": [2.14]}, "height_over_the_clean_face's_outermost_heavy_atom_ang": 0.1, "binding_energy_eV": {"r²SCAN": 279.12, "RPBE": 279.11, "PBEsol": 279.06}, "shifts": [{"from": "the substrate's own line", "eV": {"r²SCAN": 0.45, "RPBE": 0.41, "PBEsol": 0.38}, "initial-state_part_in_r²SCAN_eV": 0.35, "final-state_part_in_r²SCAN_eV": 0.1}], "in_r²SCAN": {"bader_charge_without_and_with_the_hole_e": [-1.74, -1.65], "correction_for_the_hole's_images_already_included_eV": 0.0}}, {"line": "Ru 3d5/2", "atom": "Ru5", "which_is": "surface Ru bonded to 6 Al and 4 Ru, and to Cl of the species", "atoms_like_it_with_itself": 1, "bond_lengths_ang": {"Al": [2.57, 2.57, 2.6, 2.61, 2.63, 2.65], "Ru": [2.97, 2.99, 3.04, 3.04], "species Cl": [2.46]}, "height_over_the_clean_face's_outermost_heavy_atom_ang": 0.1, "binding_energy_eV": {"r²SCAN": 278.77, "RPBE": 278.8, "PBEsol": 278.8}, "shifts": [{"from": "the substrate's own line", "eV": {"r²SCAN": 0.1, "RPBE": 0.1, "PBEsol": 0.11}, "initial-state_part_in_r²SCAN_eV": 0.21, "final-state_part_in_r²SCAN_eV": -0.11}], "in_r²SCAN": {"bader_charge_without_and_with_the_hole_e": [-1.5, -1.37], "correction_for_the_hole's_images_already_included_eV": 0.0}}], "agreement_of_the_functionals": {"shifts_whose_sign_they_agree_on": 4, "shifts_whose_sign_they_disagree_on": 0, "other_shifts_within_0.1_eV_of_zero_in_one_or_more": 1, "their_mean_span": "0.11 eV, or 6% of the shifts' mean size"}, "clean_face's_top_atoms'_binding_energies_in_r²SCAN_eV": ["Ru bonded to 6 Al and 4 Ru, 0.0 Å deep: 278.53", "Ru bonded to 8 Al and 6 Ru, 2.1 Å deep: 278.81"], "structure": {"about": "In Å, with z along the outward normal. The atoms with lines are numbered, and the rest of the species and the slab's nearest atoms follow.", "cell_ang": [[11.907, 0.0, 0.0], [-5.954, 8.42, 0.0], [0.0, 0.0, 20.0]], "atoms": ["P1 0.00 0.00 0.00", "Cl2 2.23 0.00 0.31", "Cl3 -0.41 1.55 1.31", "Ru4 -0.39 0.01 -2.11", "Ru5 2.59 0.01 -2.12", "Cl -0.41 -1.57 1.29", "Al 4.06 -2.09 -2.23", "Al 4.07 2.10 -2.24", "Al -1.87 -2.10 -2.23", "Al -1.88 2.11 -2.23", "Al 1.08 2.14 -2.26", "Al 1.08 -2.11 -2.27", "Al 1.11 0.01 -4.30", "Al 4.06 0.01 -4.31", "Al -1.89 0.01 -4.33", "Ru 5.57 0.00 -2.26", "Ru -3.37 0.00 -2.22", "Ru 2.59 -2.09 -4.33", "Ru 2.59 2.10 -4.33", "Ru -0.40 -2.09 -4.32", "Ru -0.40 2.11 -4.32"]}, "run_times": ["the ground state of a slab in VASP, in PBEsol and then RPBE and then r²SCAN (68 atoms): 1,013 s on 16 vCPUs (AMD EPYC).", "a core hole of a slab in VASP, in PBEsol and then RPBE and then r²SCAN, 5 runs (68 atoms): 798 to 1,099 s each on 16 vCPUs (AMD EPYC)."]}